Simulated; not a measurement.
{"formula": "NaPbIn2Br6", "space_group": "R3", "property": "effective masses", "method": {"name": "r²SCAN+rVV10 without spin–orbit coupling or phonons, as the bare bands' conductivity masses, averaged over each edge's carriers at 300 K", "program": "The DFT code and BoltzTraP2 26.3.1"}, "notes": ["A carrier's mass is the harmonic mean over directions.", "The distance to the next band is the least at one k-point, among the states within 0.1 eV of the edge.", "The masses are averaged over magnetic domains.", "The moments are held in their order, which a real crystal may have lost at 300 K. Another order, even of nearly the same energy, can halve or double a heavy mass.", "The remaining notes are on the crystal's structure and ground state.", "A non-collinear magnetic order, of which none was calculated, may be lower.", "The ground state's two gaps alone don't show whether spin–orbit coupling has inverted the bands.", "Without spin–orbit coupling, the gap in r²SCAN+rVV10 of a compound of Pb, Bi or Po can be far wider than the real one, as it is in PbTe and Bi₂Te₃.", "r²SCAN+rVV10 can choose the wrong magnetic order, or give one to a crystal that really has none."], "caution": "Some of these results are doubtful; see the notes after them.", "structure": {"cell": {"a": 7.504, "c": 20.864}, "sites": [["Na", "3a", 0, 0, 0], ["Pb", "3a", 0, 0, 0.4911], ["In", "3a", 0, 0, 0.1914], ["In", "3a", 0, 0, 0.6807], ["Br", "9b", 0.0328, 0.3145, 0.5921], ["Br", "9b", 0.0153, 0.6763, 0.7519]], "relaxed_in": "r²SCAN+rVV10", "starting_structure": "a calculated one from the Alexandria database"}, "values": {"electron_mass_mₑ": 3.0, "electron_masses_by_direction_mₑ": {"in the ab plane": 2.1, "along c": 28}, "electron_density_of_states_mass_mₑ": 4.5, "effective_density_of_conduction_states_at_300_K_per_cm3": 2.4e+20, "distance_to_the_next_conduction_band_of_its_spin_eV": 1.81, "hole_mass_mₑ": 1.0, "hole_masses_by_direction_mₑ": {"in the ab plane": 0.74, "along c": 4.1}, "hole_density_of_states_mass_mₑ": 1.3, "effective_density_of_valence_states_at_300_K_per_cm3": 3.7e+19, "distance_to_the_next_valence_band_of_its_spin_eV": 1.04}, "ground_state": {"method": "r²SCAN+rVV10", "program": "dft", "energy_above_hull_meV_per_atom": 106, "magnetic_order": "antiferromagnetic"}, "notes_on_the_results": {"notes": ["Spin–orbit coupling, which is left out, takes much of r²SCAN+rVV10's gap, so the real masses may be far from these, and even several times lighter.", "The gap of these bands, 0.14 eV, is well under HSE06's, 0.54, so their edges may be other states than the real ones, or have other shapes.", "The magnetic cell is twice as large as the crystal's primitive cell. That folds the bands, so the next band can be the same one, brought from another wavevector.", "The remaining notes are on the crystal's structure and ground state.", "In its magnetic order, a distortion strains the crystal by up to 0.6% and shifts atoms by up to 0.03 Å, which is averaged out in the structure that is given."], "on_the_method": {"known_error": "We have no test on magnets or on bands as narrow as its electrons', whose masses depend strongly on the functional, and whose real carriers often hop as small polarons."}}, "run_times": {"this_property": ["r²SCAN+rVV10 single point with band energies, 6 runs (20 atoms, 200 k-points, spin-polarised): from 93 s (bands at 279 k-points) to 5.5 min (bands at 320 k-points) on 16 vCPUs, summing to 19 min.", "BoltzTraP2, band interpolation and Boltzmann transport (20 atoms, 4 bands, 689 irreducible k-points): 19 s on 4 vCPUs (Intel Xeon).", "Together these used 5.0 vCPU-hours."]}}